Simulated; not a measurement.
{"formula": "AcAgOSe", "space_group": "P4/nmm", "property": "spin–orbit splittings at the band edges", "method": {"name": "r²SCAN with spin–orbit coupling", "program": "dft", "known_error": "In our tests on 11 semiconductors with no atom heavier than tellurium, r²SCAN's split-off energies were typically 5% under the measured ones (in Carrier and Wei, arXiv:cond-mat/0403409), while its gaps are usually too narrow, and its spin splittings have had only one test against measurement (Sakano et al., arXiv:1205.3005)."}, "notes": ["The bands, and so the gap, were made self-consistent with spin–orbit coupling, with no atom moved.", "The crystal has an inversion, which with time reversal keeps every level twofold, so no band's spins are split.", "The remaining notes are on the crystal's structure and ground state.", "r²SCAN puts Cu's and Ag's filled d levels too high, so such a compound's gap is typically 0.6 to 1.1 eV too narrow, and can close.", "With spin–orbit coupling a gap in r²SCAN is usually too narrow, so it needn't be nearer the real one than the gap without."], "structure": {"origin_choice": 2, "cell": {"a": 4.242, "c": 9.51}, "sites": [["Ag", "2a", 0.75, 0.25, 0], ["Ac", "2c", 0.25, 0.25, 0.3657], ["O", "2b", 0.75, 0.25, 0.5], ["Se", "2c", 0.25, 0.25, 0.8123]], "relaxed_in": "r²SCAN", "starting_structure": "a calculated one from the Alexandria database"}, "values": {"r²SCAN_gap_without_the_coupling_eV": 1.47, "r²SCAN_gap_with_the_coupling_eV": 1.35, "valence_top_at": "Γ", "conduction_bottom_at": "Γ", "valence_spin_splitting_meV": 0, "valence_spin_splitting_coefficient_α_eV_Å": 0, "conduction_spin_splitting_meV": 0, "conduction_spin_splitting_coefficient_α_eV_Å": 0}, "ground_state": {"method": "r²SCAN", "program": "dft", "energy_above_hull_meV_per_atom": 0, "magnetic_order": "none"}, "notes_on_the_results": {"notes": ["Without the coupling, neither edge is a threefold level that lies clear of the other bands, so no split-off energy is given."]}, "run_times": {"this_property": ["r²SCAN+SOC single point with band energies (8 atoms, 64 k-points, with a search for the band edges over many further k-points): 65 s on 16 vCPUs (AMD EPYC)."]}}